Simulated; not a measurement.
{"formula": "Ni3Cu", "space_group": "P4/mmm", "property": "phonon-limited electrical resistivity", "method": {"name": "Harmonic phonons and their coupling to each spin's electrons by linear response in PBEsol, without spin–orbit coupling, and then the Boltzmann equation with the spins held in the ground state's order, whose result our own script scales to the converged plasma energies", "program": "dft", "known_error": "It leaves out magnons and disorder of the spins, and in our tests it gave 0.24 to 0.79 times the measured resistivities of seven magnets that are ordered at 300 K, and Fe's current a polarisation of 21%, against 77% measured in a film (arXiv:2412.20531)."}, "notes": ["Its metals are perfectly ordered here, and a real alloy of them may not be. The resistivity is the ordered model's. Scattering by disorder is left out, and can far outweigh the phonons', so the disordered alloy's may be many times higher.", "The mesh of phonons stands for a supercell 12 Å wide.", "The resistivity that is given without an axis is the inverse of the conductivity's mean over directions, any mean free path is a mean too, and each plasma energy a root mean square.", "Magnons and disorder of the spins are left out. They add to the resistivity and mix the two spins' currents, the more so the nearer the ordering temperature is, which isn't calculated here.", "A magnet's phonons are interpolated plainly, with no correction from the mesh for the Fermi surface, which can put λ a fifth or more off.", "These numbers are for spins that are held in order, which can itself make directions differ. If the real crystal orders only below 300 K, or not at all, then at 300 K its current isn't polarised, and any disordered moments may scatter more than the phonons do.", "It's in PBEsol since we don't run r²SCAN's linear response on magnets.", "The remaining notes are on the crystal's structure and ground state.", "r²SCAN can give a metal moments that are too large, or that the real one lacks, and can choose the wrong order."], "caution": "Some of these results are doubtful; see the notes after them.", "values": {"resistivity_300K_microohm_cm": 8.1, "resistivity_by_axis_300K_microohm_cm": {"a": 6.8, "c": 13}, "current_weighted_mean_free_path_300K_nm": 17, "size_of_the_currents_spin_polarisation_percent": 0, "carriers_by_spin": {"each": {"plasma_energy_eV": 3.2, "states_at_fermi_level_per_eV_per_atom": 0.61, "electron_phonon_coupling_lambda": 0.17, "transport_electron_phonon_coupling": 0.18}}}, "structure": {"cell": {"a": 2.475, "c": 7.004}, "sites": [["Ni", "1a", 0, 0, 0], ["Ni", "2h", 0.5, 0.5, 0.2427], ["Cu", "1b", 0, 0, 0.5]], "relaxed_in": "r²SCAN", "starting_structure": "a calculated one from the Alexandria database"}, "ground_state": {"method": "r²SCAN", "program": "dft", "energy_above_hull_meV_per_atom": 32, "magnetic_order": "antiferromagnetic", "kind_of_order_is_decided_in_this_method": false}, "notes_on_the_results": {"notes": ["The values aren't for the structure given, but for the one to which it relaxes again in PBEsol, where its volume is 1.2% smaller. The moments within its atoms' spheres are 21% below the ground state's.", "The two spins conduct alike along every direction, so the current isn't polarised.", "Any mean free path isn't scaled to the converged plasma energies, and its convergence wasn't checked. With an eighth of the points on the mesh for the Fermi surface, the resistivity differs by up to 13%. For any spin that carries much of the current, the full mesh's density of states is within 3% of the converged one. The phonons' own mesh wasn't refined. The phonons were calculated directly at none of the wavevectors that would double the magnetic cell, so an instability there could be missed.", "The remaining notes are on the crystal's structure and ground state.", "Another structure of this formula, one from Alexandria in space group R-3m, lies 6 meV per atom below the crystal.", "The magnetic order is undecided, since the lowest states are too close to rank with confidence."]}, "run_times": {"this_property": ["PBEsol single point, 2 runs (8 atoms, spin-polarised): 9 s (98 k-points) and 24 s (1,024 k-points) on 4 vCPUs (AMD EPYC).", "PBEsol relaxation (8 atoms, 484 k-points, spin-polarised, 5 steps): 26 s on 4 vCPUs (AMD EPYC).", "PBEsol DFPT electron–phonon coupling with its ground state and Boltzmann resistivity (8 atoms, 675 k-points, 25-point q-mesh, 12,800-point fine k- and q-mesh, spin-polarised): 66 min on 60 vCPUs (Intel Xeon).", "Together these used 66 vCPU-hours."]}}